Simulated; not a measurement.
{"material": "amorphous Si₅₄H₄₆ at 1.704 g/cm³", "family": "covalent amorphous films", "design": {"base": "Si", "second": "H", "second_percent": 46, "third": null, "third_percent": 0, "fourth": null, "fourth_percent": 0, "packing": 83}, "nominal_atomic_percent": {"H": 46.0, "Si": 54.0}, "method": "One cell of this glass, which learned potentials quenched from the melt and DFT then relaxed. One cell's values scatter about the glass's. Springs hindered gas molecules from forming while it was hot, and where there is Si they also hinder any O from bonding to C or H. The density is an input. So fast a quench leaves far more dangling bonds than a real film has, and the composition may really crystallise or unmix. VASP then calculated the cells in r²SCAN+rVV10 at one k-point, without spin. A cell counts as relaxed if no force is over 0.15 eV/Å. A learned potential proposes how the ions follow a strain or a field, and directions in which it slides are pinned. That can leave one cell's modulus a fifth too high. The moduli are Voigt's averages, an upper bound. Neighbours are counted within 0.4 Å of the sum of their covalent radii but not across four-membered rings, and their means are over the atoms other than hydrogen. The mean bond length averages each kind of bond's median, and leaves out bonds to hydrogen. The formation energy is from the elements' crystals and molecules, whose runs had their own cutoff and k-meshes, with no correction. The electrons' responses are plain r²SCAN's. The spectrum is of independent electrons on a finer mesh, with the empty bands raised by HSE06's shift. The index is at 633 nm, from ε∞ in a finite field, with that spectrum's dispersion. A defect's absorption can pull a cell's index below √ε∞.", "check_against_measurements": {"summary": "Against measurements on deposited films, at their measured densities, this method's mean error, and its root-mean-square error in a change, were: Young's modulus 15% high and 31% (9 cases, and 4 with no value); index 31% high and 76% (10 cases, and 7 with no value); dielectric constant κ 4% low and 23% (13 cases, and 1 with no value). Over amorphous materials of all sorts, they were 1% high and 2% for 50 bond lengths, and 1% high and 13% for 53 coordination numbers. The index did no better than predicting no change. No formation energy or thermal conductivity was compared.", "properties": {"Young's modulus": {"bar": "missed, with an error in a change of 31%, against a bar of 22% and 143% for predicting no change", "least_change_taken_as_resolved": "37%"}, "dielectric constant κ": {"bar": "missed, with an error in a change of 23%, against a bar of 15% and 40% for predicting no change", "least_change_taken_as_resolved": "27%"}, "mean bond length": {"bar": "missed, with an error in a change of 2.7% among films, against a bar of 2% and 22% for predicting no change", "least_change_taken_as_resolved": "4%"}, "mean coordination number": {"bar": "missed, with an error in a change of 13% (15% among films), against a bar of 10% and 69% for predicting no change", "least_change_taken_as_resolved": "17%"}}, "failed": {"refractive index": "an error in a change of 76%, against a bar of 3.5% and 18% for predicting no change"}}, "atoms_in_the_cell": {"H": 68, "Si": 80}, "density_g_per_cm3": 1.704, "youngs_modulus_gpa": 42.821, "mean_coordination": 4.0, "mean_bond_length_angstrom": 2.346, "formation_energy_ev_per_atom": 0.136, "pressure_gpa": 0.516, "bulk_modulus_gpa": 32.49, "shear_modulus_gpa": 16.722, "failures": [], "structure_from_the_learned_potential": {"cubic_cell_side_angstrom": 13.116, "positions_angstrom": {"H": [[7.094, 9.097, 4.367], [1.393, 5.048, 2.014], [0.283, 6.233, 5.065], [8.046, 3.331, 1.493], [12.657, 10.037, 5.949], [9.579, 0.398, 11.012], [11.406, 8.071, 2.769], [1.018, 7.322, 3.083], [12.458, 0.941, 11.416], [9.075, 11.866, 4.744], [3.761, 3.028, 6.117], [0.826, 12.783, 10.834], [4.623, 4.343, 1.104], [12.967, 6.493, 9.382], [0.636, 0.247, 6.17], [0.945, 5.715, 7.401], [4.418, 5.81, 3.628], [10.139, 2.422, 1.483], [1.253, 9.698, 3.025], [0.202, 10.722, 10.071], [6.114, 7.868, 0.598], [11.439, 4.845, 11.503], [12.04, 7.015, 7.226], [2.438, 11.858, 6.514], [9.291, 6.938, 5.352], [8.559, 10.342, 2.678], [0.15, 11.691, 7.887], [12.508, 4.544, 6.029], [10.369, 11.336, 1.504], [11.045, 4.986, 0.828], [10.526, 5.145, 4.411], [8.024, 6.826, 12.164], [12.335, 1.502, 3.092], [3.273, 4.089, 4.349], [10.886, 12.365, 8.701], [1.295, 2.074, 8.754], [9.103, 1.647, 9.448], [0.768, 7.83, 0.325], [7.217, 8.503, 2.162], [4.117, 12.465, 8.384], [12.98, 11.797, 12.499], [0.705, 12.811, 3.398], [11.762, 9.895, 8.467], [3.687, 8.205, 1.944], [11.981, 12.387, 2.917], [1.267, 3.069, 5.981], [1.308, 5.586, 11.548], [2.872, 11.646, 10.492], [9.825, 8.854, 7.461], [12.003, 10.111, 3.683], [8.165, 7.177, 7.055], [12.868, 3.601, 9.05], [1.987, 4.184, 8.708], [0.256, 8.708, 11.273], [12.231, 6.907, 11.332], [11.253, 0.127, 6.489], [11.395, 10.252, 12.321], [11.349, 1.79, 8.634], [9.784, 1.038, 4.731], [11.381, 3.687, 2.931], [6.72, 11.039, 5.186], [10.831, 8.691, 5.24], [10.539, 10.958, 6.76], [10.244, 10.003, 10.221], [10.576, 5.282, 6.725], [12.971, 10.709, 1.486], [3.492, 5.29, 6.225], [12.17, 2.192, 6.338]], "Si": [[10.122, 4.752, 8.035], [7.138, 3.066, 2.649], [5.499, 0.835, 5.023], [7.068, 2.077, 12.04], [5.871, 6.429, 0.911], [4.703, 5.98, 6.761], [2.569, 12.218, 0.937], [3.235, 0.891, 4.521], [10.641, 1.245, 0.725], [9.161, 13.087, 3.9], [2.955, 0.944, 12.617], [4.205, 9.419, 2.653], [12.164, 9.192, 4.829], [7.868, 1.709, 8.619], [3.239, 8.285, 9.322], [7.364, 4.869, 4.129], [0.187, 6.841, 7.982], [1.341, 3.555, 2.07], [11.438, 3.195, 9.096], [7.069, 0.798, 3.246], [12.597, 2.942, 3.322], [8.166, 12.864, 7.42], [10.793, 7.177, 11.551], [2.145, 12.467, 3.22], [4.586, 8.176, 6.064], [3.288, 8.501, 11.664], [10.353, 9.477, 11.609], [1.462, 8.768, 7.898], [10.7, 12.595, 2.214], [6.466, 4.513, 6.276], [10.221, 6.194, 0.533], [7.241, 11.522, 9.098], [4.164, 6.295, 12.401], [8.81, 7.993, 8.117], [10.081, 7.501, 2.404], [9.605, 6.425, 9.62], [12.312, 2.042, 12.407], [12.956, 3.211, 5.606], [2.27, 13.004, 10.594], [2.455, 4.656, 11.788], [5.173, 11.502, 7.963], [4.401, 2.343, 8.853], [6.358, 12.144, 6.111], [3.161, 2.955, 3.397], [8.438, 3.913, 11.745], [6.095, 12.15, 10.979], [10.822, 3.507, 11.318], [8.323, 9.7, 12.683], [5.181, 1.464, 0.265], [2.091, 0.19, 6.477], [1.13, 8.883, 12.451], [9.397, 6.072, 4.161], [4.977, 9.234, 8.098], [6.657, 8.711, 11.284], [8.513, 9.125, 1.83], [4.248, 6.227, 9.011], [0.014, 10.424, 8.637], [5.813, 6.485, 10.713], [0.699, 7.546, 4.512], [1.462, 2.782, 12.969], [4.589, 11.021, 1.014], [7.906, 3.992, 8.008], [7.649, 5.198, 10.016], [4.933, 10.184, 11.938], [7.118, 9.231, 9.059], [5.77, 8.482, 4.114], [2.344, 8.735, 5.7], [7.602, 11.943, 12.797], [6.098, 1.297, 10.103], [5.762, 6.323, 3.239], [4.937, 3.103, 1.877], [10.413, 12.33, 7.294], [2.37, 10.232, 3.863], [6.164, 12.731, 1.36], [8.006, 5.698, 0.042], [5.119, 2.633, 6.566], [0.694, 10.971, 0.291], [8.93, 0.623, 12.336], [2.428, 1.117, 8.615], [3.187, 4.257, 9.584]]}}, "structure_relaxed_by_dft": {"cubic_cell_side_angstrom": 13.116, "positions_angstrom": {"H": [[7.144, 9.059, 4.385], [1.391, 5.04, 2.019], [0.308, 6.226, 5.037], [8.021, 3.339, 1.467], [12.71, 10.052, 5.966], [9.594, 0.384, 11.0], [11.438, 8.098, 2.76], [1.057, 7.36, 3.056], [12.455, 0.972, 11.359], [9.087, 11.915, 4.769], [3.733, 3.026, 6.13], [0.843, 12.787, 10.87], [4.626, 4.344, 1.118], [12.965, 6.531, 9.394], [0.619, 0.265, 6.141], [0.943, 5.723, 7.407], [4.417, 5.821, 3.616], [10.138, 2.43, 1.454], [1.302, 9.684, 2.987], [0.22, 10.743, 10.085], [6.094, 7.903, 0.583], [11.439, 4.854, 11.49], [12.024, 7.031, 7.226], [2.425, 11.851, 6.493], [9.289, 6.983, 5.367], [8.537, 10.331, 2.672], [0.128, 11.708, 7.88], [12.536, 4.586, 6.027], [10.352, 11.33, 1.495], [10.985, 4.951, 0.82], [10.559, 5.176, 4.444], [8.012, 6.831, 12.106], [12.369, 1.47, 3.13], [3.259, 4.102, 4.355], [10.878, 12.332, 8.7], [1.28, 2.058, 8.787], [9.079, 1.635, 9.441], [0.757, 7.841, 0.336], [7.228, 8.433, 2.169], [4.09, 12.459, 8.309], [12.952, 11.816, 12.524], [0.731, 12.83, 3.4], [11.774, 9.871, 8.487], [3.708, 8.2, 1.946], [11.987, 12.377, 2.916], [1.287, 3.067, 6.01], [1.285, 5.592, 11.501], [2.896, 11.636, 10.521], [9.785, 8.791, 7.373], [12.015, 10.129, 3.696], [8.071, 7.107, 7.1], [12.843, 3.596, 9.093], [1.992, 4.198, 8.667], [0.22, 8.709, 11.273], [12.213, 6.89, 11.314], [11.27, 0.111, 6.479], [11.407, 10.175, 12.452], [11.343, 1.75, 8.657], [9.813, 1.099, 4.697], [11.353, 3.644, 2.973], [6.689, 11.061, 5.106], [10.862, 8.692, 5.262], [10.554, 10.936, 6.729], [10.31, 10.073, 10.295], [10.567, 5.247, 6.733], [12.986, 10.699, 1.514], [3.475, 5.295, 6.18], [12.158, 2.24, 6.397]], "Si": [[10.098, 4.722, 8.039], [7.143, 3.074, 2.649], [5.508, 0.847, 5.061], [7.07, 2.066, 12.054], [5.859, 6.455, 0.895], [4.691, 5.976, 6.726], [2.58, 12.211, 0.928], [3.248, 0.894, 4.53], [10.647, 1.242, 0.714], [9.177, 0.006, 3.899], [2.972, 0.949, 12.618], [4.244, 9.416, 2.651], [12.19, 9.21, 4.848], [7.843, 1.685, 8.604], [3.241, 8.271, 9.301], [7.388, 4.89, 4.11], [0.181, 6.856, 7.981], [1.326, 3.544, 2.077], [11.413, 3.162, 9.11], [7.065, 0.813, 3.276], [12.595, 2.923, 3.352], [8.18, 12.84, 7.405], [10.77, 7.157, 11.545], [2.167, 12.467, 3.214], [4.59, 8.183, 6.062], [3.279, 8.511, 11.651], [10.366, 9.468, 11.658], [1.464, 8.791, 7.888], [10.701, 12.588, 2.209], [6.462, 4.525, 6.253], [10.209, 6.198, 0.539], [7.229, 11.545, 9.109], [4.156, 6.302, 12.366], [8.781, 7.965, 8.098], [10.113, 7.511, 2.413], [9.583, 6.414, 9.616], [12.314, 2.046, 12.384], [12.969, 3.229, 5.639], [2.285, 12.994, 10.6], [2.434, 4.658, 11.759], [5.176, 11.506, 7.961], [4.395, 2.33, 8.854], [6.365, 12.125, 6.096], [3.151, 2.957, 3.409], [8.424, 3.919, 11.769], [6.117, 12.157, 11.018], [10.801, 3.519, 11.328], [8.308, 9.675, 12.687], [5.19, 1.461, 0.29], [2.072, 0.186, 6.472], [1.114, 8.886, 12.444], [9.426, 6.101, 4.182], [4.988, 9.234, 8.097], [6.641, 8.714, 11.275], [8.504, 9.099, 1.835], [4.253, 6.214, 8.982], [0.018, 10.441, 8.647], [5.812, 6.5, 10.691], [0.717, 7.548, 4.491], [1.46, 2.782, 12.967], [4.612, 11.018, 1.012], [7.872, 3.967, 8.003], [7.628, 5.177, 10.01], [4.924, 10.211, 11.915], [7.127, 9.244, 9.062], [5.805, 8.478, 4.124], [2.348, 8.75, 5.688], [7.609, 11.926, 12.841], [6.09, 1.293, 10.111], [5.768, 6.33, 3.228], [4.933, 3.105, 1.898], [10.427, 12.306, 7.281], [2.401, 10.234, 3.843], [6.175, 12.736, 1.399], [7.987, 5.742, 0.033], [5.108, 2.648, 6.575], [0.682, 10.977, 0.298], [8.94, 0.595, 12.327], [2.414, 1.101, 8.614], [3.187, 4.249, 9.557]]}}, "run_times": ["melt and quenches on learned NEPs in LAMMPS, and an anneal on PET-MAD-S 1.6, 6 runs (147 to 148 atoms): 4,456 to 7,806 s each on 4 vCPUs (AMD EPYC, Intel Xeon).", "r²SCAN+rVV10 relaxation in VASP, 6 runs (147 to 148 atoms): 428 to 854 s each on 16 vCPUs (AMD EPYC, Intel Xeon).", "r²SCAN response to a field in VASP, 3 runs (147 to 148 atoms): 809 to 2,265 s each on 16 vCPUs (AMD EPYC, Intel Xeon).", "r²SCAN+rVV10 force constants in VASP, 3 runs (147 to 148 atoms): 409 to 632 s each on 16 vCPUs (AMD EPYC, Intel Xeon).", "r²SCAN+rVV10 elastic constants in VASP, 6 runs (147 to 148 atoms): 664 to 1,122 s each on 16 vCPUs (AMD EPYC, Intel Xeon).", "HSE06 levels in VASP, 4 runs (147 to 148 atoms): 75 to 595 s each on 16 vCPUs (AMD EPYC, Intel Xeon).", "r²SCAN optical spectrum in VASP, 4 runs (147 to 148 atoms): 361 to 608 s each on 16 vCPUs (AMD EPYC).", "r²SCAN response to a field in VASP, with no result: 84 s on 16 vCPUs (AMD EPYC)."]}